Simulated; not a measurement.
{"formula": "C14H10F2N2", "space_group": "P2_1/c", "property": "band gap", "method": {"name": "HSE06, without phonons or spin–orbit coupling, but for the values that name the coupling", "program": "dft", "known_error": ""}, "values": {"band_gap_eV": 3.07, "gap_type": "direct", "valence_top_at": "Γ", "conduction_bottom_at": "Γ", "least_direct_gap_eV": 3.07, "band_gap_with_spin_orbit_eV": 3.07}, "structure": {"cell": {"a": 3.684, "b": 13.521, "c": 10.727, "beta": 90.34}, "sites": [["C", "4e", 0.0641, 0.1695, 0.2648], ["C", "4e", 0.107, 0.2298, 0.7848], ["C", "4e", 0.1842, 0.1061, 0.3573], ["C", "4e", 0.2731, 0.1939, 0.8936], ["C", "4e", 0.3223, 0.0882, 0.9084], ["C", "4e", 0.3457, 0.1382, 0.4671], ["C", "4e", 0.3924, 0.2387, 0.4842], ["H", "4e", 0.0601, 0.64, 0.3193], ["H", "4e", 0.0127, 0.1777, 0.7148], ["H", "4e", 0.2139, 0.0399, 0.8356], ["H", "4e", 0.4342, 0.0851, 0.5364], ["H", "4e", 0.4782, 0.7335, 0.4321], ["N", "4e", 0.4913, 0.0511, 0.0028], ["F", "4e", 0.1408, 0.0074, 0.3406]], "relaxed_in": "r²SCAN+rVV10", "starting_structure": "a measured one from the Crystallography Open Database"}, "ground_state": {"method": "r²SCAN+rVV10", "program": "dft", "energy_above_hull_meV_per_atom": 338, "band_gap_eV": 2.41, "magnetic_order": "none"}, "notes_on_the_results": {"notes": ["Spin–orbit coupling doesn't change the gap in r²SCAN on this structure, and so is taken not to change HSE06's.", "The remaining notes are on the crystal's structure and ground state.", "Its volume ends 8% smaller than in the measured structure from which it began. The calculation leaves out thermal and zero-point expansion."]}, "run_times": {"this_property": ["HSE06 single point with band energies (56 atoms, 24 k-points, bands at 6 k-points): 31 s on 32 vCPUs (AMD EPYC).", "r²SCAN single point, 2 runs (56 atoms): 7 s (20 k-points) and 13 s (90 k-points) on 16 vCPUs (AMD EPYC).", "r²SCAN single point with band energies, 2 runs (56 atoms, 20 k-points): 10 s (bands at 25 k-points) and 11 s (bands at 40 k-points) on 16 vCPUs (AMD EPYC).", "r²SCAN+SOC single point with band energies (56 atoms, 20 k-points, with a search for the band edges over many further k-points): 22 s on 16 vCPUs (AMD EPYC).", "Together these used 33 vCPU-minutes.", "Of these, the runs added for a study of the band edges with spin–orbit coupling (methods run: r²SCAN, r²SCAN+SOC) used 17 vCPU-minutes.", "A calculation may also rest on runs that weren't added for it."]}}